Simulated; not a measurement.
{"property": "core-level binding energies and their shifts (XPS)", "surface": "fluorinated monoclinic HfO₂(-111), with 18.3 F per nm²", "species": "Zr(NMe2)4 (tetrakis(dimethylamido)zirconium), adsorbed whole. 2 of its N are each bonded to 1 Hf of the surface; its Zr is bonded to 2 F of the surface. Within the slab 2 Hf–O and 2 Hf–F bonds opened and 2 Hf–F bonds formed.", "structure_from": "r²SCAN+rVV10 in our DFT code relaxed it, after a search with a learned potential. It's the lowest structure found in which the adsorbate stays whole, and its reactions, which may lead lower, weren't searched for. In that functional it lies at -2.81 eV from the clean slab and the free adsorbate.", "series": ["Core levels after adsorption of compounds of Zr on fluorinated monoclinic HfO₂(-111), with 18.3 F per nm², changing the ligands", "Core levels after adsorption of the compounds M(NMe2)4 on fluorinated monoclinic HfO₂(-111), with 18.3 F per nm², changing the central atom M", "Core levels after adsorption of Zr(NMe2)4 on fluorinated crystalline oxides, changing the oxide", "Core levels after adsorption of Zr(NMe2)4 on monoclinic HfO₂(-111), changing how the surface is ended"], "slab": "The slab was cut from the bulk crystal, with 3 trilayers, of which the lowest is held. Some of the top layer's O were each exchanged for two F, at places that were sought with the learned potential PET-MAD and ranked in r²SCAN+rVV10. That layer is an oxyfluoride, with about a quarter of the F below the surface. Its back has the same ending, which is held too. Here its cell has 48 F, 36 Hf, 48 O, Zr, 8 C, 4 N and 24 H in all, on 1.31 nm², which makes 0.76 of the added species per nm². The clean face is metastable, as a rearranged form of a slab of 132 atoms lies about 2.0 eV lower in r²SCAN+rVV10.", "definition": "A binding energy is the energy that takes one electron out of that atom's core shell, with the other electrons relaxed and the nuclei held, as in the main line of an X-ray photoelectron spectrum (XPS). It counts from the clean face's vacuum level, with the substrate's own lines held where they are on the clean face, as spectra are aligned in practice. A measured spectrum counts from the sample's Fermi level, and so lies several eV lower, so it's the distances between the lines here, the substrate's included, that compare with one. A shift is this line less the other, so that a positive one is a higher binding energy. Its initial-state part is the change in the depth of the shell's Kohn–Sham level without a hole, and its final-state part is the rest, which is negative where the hole is better screened. Satellites, multiplets and vibrations are left out.", "method": "Plane-wave PAW DFT in VASP 6.6.1, in r²SCAN, HSE06 and PBEsol, all on that one structure, with a cutoff of 450 eV, real-space projectors, Gaussian smearing of 0.05 eV, the Γ point, and the Coulomb kernel cut off across the vacuum. The PAW files are F, Hf_sv_GW, O, Zr_sv, C, N_GW and H. Each energy is the difference of two self-consistent total energies, with and without the hole (ΔSCF). The hole is spherical and has no spin, and the rest of the core is frozen. The runs have no spin. The electron leaves the slab. Our own classical correction turns the thin slab, with a hole in every cell, into a thick solid with one hole. It treats the hole as a charge in a layered dielectric (after Komsa and Pasquarello, Phys. Rev. Lett. 110, 095505, 2013), whose permittivity is the slab's own answer to a field in r²SCAN. With a hole the bands' fillings are held, with few or no empty bands, so VASP's warnings of too few bands and of their order are expected. The energy is minimised until a step gains under 3 meV, or for at most 16 steps (twice, if those still gain over 30), in PBEsol from the ground state's orbitals, and then in each other functional from the last one's. That aims at the state which grows out of the ground state, though where the hole pulls an empty level down, electrons can drift into it. Charges are Bader's, from critic2, and count the hole's own. They're only a rough guide to a shift, since a hole makes its atom's basin swell, and the border between two atoms of one element moves easily. So a species' gain of Bader electrons overstates what the hole draws from the slab, most of all where its atom is bonded to the surface. A bond here is a distance within about 0.4 Å of the sum of two covalent radii.", "scale": "The calculation gives only differences, so each functional is made to match one measured line of each element, which no shift depends on: Zr 3d5/2 at 178.8 eV from the Fermi level in zirconium (as given by the X-Ray Data Booklet), with HSE06 made to match r²SCAN on ZrCl4 gas instead; N 1s at 405.52 eV in NH3 gas (as given by Jana and Herbert, 2023); C 1s at 290.84 eV in CH4 gas (as given by Wang and Chong, 2025); Hf 4f7/2 at 14.2 eV from the Fermi level in hafnium (as given by the X-Ray Data Booklet), with HSE06 made to match r²SCAN on HfCl4 gas instead; F 1s at 694.31 eV in HF gas (as given by Beach, 1985); O 1s at 539.9 eV in H2O gas (as given by Ozaki et al., 2016). ", "known_errors": "Our lab check was on OH, water and small molecules on oxides, half of them on TiO₂. r²SCAN missed 14 measured shifts between two lines of one element in one sample by 0.30 eV on average, or 11% of their mean size (HSE06 by 0.31 eV and PBEsol by 0.29 eV), and by 1.1 at most, and had the right sign in 14 of the 14 of 0.2 eV or more. It missed 4 distances between lines of unlike elements by 0.34 eV on average, or 0.16% (HSE06 by 0.26 eV and PBEsol by 0.53 eV), and by 0.5 at most. That met our own marks. It had no case like this one, with such a species on this sort of substrate, so these values' errors may be larger. A transition metal's own line in a compound is less sure: r²SCAN missed 6 measured shifts of Ti, Cr, Fe and Co between gases by 0.45 eV on average, or 18% (HSE06 by 0.30 eV). The scale of Zr and Hf is set in a metallic crystal, and carries over to other materials less well. On such scales r²SCAN's binding energies of gases were off from measurements by -0.1 to +0.1 eV for Sn, -1.2 to -0.3 eV for Ti, -1.1 to -0.3 eV for Cr, +0.3 to +0.4 eV for Fe and +0.2 to +0.9 eV for Co (at most 0.3%), and no other element was tested. A distance between such a line and another element's has that error too, and shifts between like compounds should be surer. On the molecules by which we chose the PAW files, r²SCAN's shifts differed on average from those of all-electron PySCF, whose whole core relaxes, by 0.05 eV for Zr (2%; 4 molecules; 0.05 eV in the final-state part alone), 0.04 eV for N (1%; 8 molecules; 0.02 eV in the final-state part alone), 0.05 eV for C (1%; 10 molecules; 0.03 eV in the final-state part alone), 0.04 eV for Hf (2%; 3 molecules; 0.25 eV in the final-state part alone), 0.03 eV for F (3%; 8 molecules; 0.01 eV in the final-state part alone) and 0.03 eV for O (2%; 8 molecules; 0.05 eV in the final-state part alone). In tests on a few insulators and semiconductors, a line moved by 0.03 eV on average and 0.16 at most with the holes twice as far apart, at the same coverage (21 holes, in PBEsol); by 0.03 eV on average and 0.10 at most with a thicker slab (9 holes, in PBEsol); by 0.01 eV on average and 0.08 at most with a finer k-mesh (15 holes, in PBEsol); by 0.03 eV on average and 0.13 at most with a cutoff of 600 eV and exact projectors (9 holes, in r²SCAN). Between our thin slabs of one compound, the distance of the substrate's own lines from each other varies by up to about 0.4 eV (0.7 in SrTiO₃). No shift of a surface species from a free molecule was checked against measurements, and such a one also has the error of the face's vacuum level. The lines are for this coverage, and include the field of the species in the other cells. In three PBEsol tests outside metals, a quarter of the coverage moved a line by 0.14 to 0.37 eV, or 14 to 27% of the species' change to the vacuum level. A line also depends on its structure: bonds 0.02 Å shorter moved one molecule's Hf 4f by 0.22 eV.", "not_calculated": "The lines of 4 further sorts of atom in or beside the species.", "substrate": {"about": "Its own lines are of a hole on one atom near the clean slab's middle, which is only 5 Å under its outermost atoms, moved by their initial-state shifts to the mean of that element's atoms there.", "binding_energy_eV": {"Hf 4f7/2": {"r²SCAN": 23.8, "HSE06": 23.9, "PBEsol": 23.3}, "O 1s": {"r²SCAN": 537.84, "HSE06": 537.95, "PBEsol": 537.83}}, "standard_deviation_of_those_atoms'_levels_in_r²SCAN_eV": {"Hf": 0.08, "O": 0.21}, "electronic_permittivity_in_the_slab's_middle_in_r²SCAN": 4.4, "change_of_the_vacuum_level_from_the_clean_face's_in_r²SCAN_eV": -2.12}, "lines": [{"line": "Zr 3d5/2", "atom": "Zr1", "which_is": "Zr in Zr(NMe2)4, bonded to 4 N, and to 2 F of the surface", "atoms_like_it_with_itself": 1, "bond_lengths_ang": {"N": [1.99, 2.06, 2.29, 2.41], "surface F": [2.26, 2.5]}, "height_over_the_clean_face's_outermost_heavy_atom_ang": 1.4, "binding_energy_eV": {"r²SCAN": 187.8, "HSE06": 187.88, "PBEsol": 187.4}, "shifts": [{"from": "free Zr(NMe2)4's Zr bonded to 4 N", "eV": {"r²SCAN": 2.58, "HSE06": 2.66, "PBEsol": 2.47}, "initial-state_part_in_r²SCAN_eV": 3.54, "final-state_part_in_r²SCAN_eV": -0.96}], "in_r²SCAN": {"bader_charge_without_and_with_the_hole_e": [2.39, 2.29], "species'_gain_of_bader_electrons_with_the_hole": 0.19, "correction_for_the_hole's_images_already_included_eV": 2.95}}, {"line": "N 1s", "atom": "N2", "which_is": "N in Zr(NMe2)4, bonded to 2 C and Zr, and to Hf of the surface", "atoms_like_it_with_itself": 2, "bond_lengths_ang": {"C": [1.47, 1.48], "Zr": [2.29], "surface Hf": [2.37]}, "height_over_the_clean_face's_outermost_heavy_atom_ang": 0.7, "binding_energy_eV": {"r²SCAN": 404.87, "HSE06": 405.05, "PBEsol": 404.96}, "shifts": [{"from": "free Zr(NMe2)4's N bonded to 2 C and Zr", "eV": {"r²SCAN": 2.02, "HSE06": 2.17, "PBEsol": 1.94}, "initial-state_part_in_r²SCAN_eV": 3.11, "final-state_part_in_r²SCAN_eV": -1.09}], "in_r²SCAN": {"bader_charge_without_and_with_the_hole_e": [-1.26, -1.2], "species'_gain_of_bader_electrons_with_the_hole": 0.21, "range_of_the_like_atoms'_initial-state_shifts_from_this_one_eV": [0.0, 0.34], "correction_for_the_hole's_images_already_included_eV": 2.81}}, {"line": "C 1s", "atom": "C3", "which_is": "C in Zr(NMe2)4, bonded to 3 H and N", "atoms_like_it_with_itself": 8, "bond_lengths_ang": {"H": [1.09, 1.1, 1.1], "N": [1.46]}, "height_over_the_clean_face's_outermost_heavy_atom_ang": 4.5, "binding_energy_eV": {"r²SCAN": 292.26, "HSE06": 292.32, "PBEsol": 292.18}, "shifts": [{"from": "free Zr(NMe2)4's C bonded to 3 H and N (the mean of 8 such atoms, at 290.89 eV in r²SCAN, which lie from 290.81 to 290.98)", "eV": {"r²SCAN": 1.37, "HSE06": 1.4, "PBEsol": 1.32}, "initial-state_part_in_r²SCAN_eV": 2.16, "final-state_part_in_r²SCAN_eV": -0.79}], "in_r²SCAN": {"bader_charge_without_and_with_the_hole_e": [0.37, -0.76], "species'_gain_of_bader_electrons_with_the_hole": 0.15, "range_of_the_like_atoms'_initial-state_shifts_from_this_one_eV": [-0.39, 0.21], "correction_for_the_hole's_images_already_included_eV": 3.21}}, {"line": "N 1s", "atom": "N4", "which_is": "N in Zr(NMe2)4, bonded to 2 C and Zr", "atoms_like_it_with_itself": 2, "bond_lengths_ang": {"C": [1.45, 1.45], "Zr": [1.99]}, "height_over_the_clean_face's_outermost_heavy_atom_ang": 1.8, "binding_energy_eV": {"r²SCAN": 404.39, "HSE06": 404.48, "PBEsol": 404.51}, "shifts": [{"from": "free Zr(NMe2)4's N bonded to 2 C and Zr", "eV": {"r²SCAN": 1.55, "HSE06": 1.61, "PBEsol": 1.5}, "initial-state_part_in_r²SCAN_eV": 2.49, "final-state_part_in_r²SCAN_eV": -0.94}], "in_r²SCAN": {"bader_charge_without_and_with_the_hole_e": [-1.28, -1.19], "species'_gain_of_bader_electrons_with_the_hole": 0.14, "range_of_the_like_atoms'_initial-state_shifts_from_this_one_eV": [0.0, 0.23], "correction_for_the_hole's_images_already_included_eV": 2.93}}, {"line": "Hf 4f7/2", "atom": "Hf5", "which_is": "surface Hf bonded to 5 F and 2 O, and to N of the species", "atoms_like_it_with_itself": 1, "bond_lengths_ang": {"F": [2.01, 2.05, 2.13, 2.14, 2.23], "O": [2.14, 2.64], "species N": [2.19]}, "height_over_the_clean_face's_outermost_heavy_atom_ang": -1.1, "binding_energy_eV": {"r²SCAN": 25.1, "HSE06": 25.26, "PBEsol": 24.54}, "shifts": [{"from": "the substrate's own line", "eV": {"r²SCAN": 1.3, "HSE06": 1.36, "PBEsol": 1.25}, "initial-state_part_in_r²SCAN_eV": 1.11, "final-state_part_in_r²SCAN_eV": 0.19}], "in_r²SCAN": {"bader_charge_without_and_with_the_hole_e": [2.72, 2.84], "correction_for_the_hole's_images_already_included_eV": 2.69}}, {"line": "F 1s", "atom": "F6", "which_is": "surface F bonded to 2 Hf, and to Zr of the species", "atoms_like_it_with_itself": 1, "bond_lengths_ang": {"Hf": [2.05, 2.57], "species Zr": [2.5]}, "height_over_the_clean_face's_outermost_heavy_atom_ang": -0.4, "binding_energy_eV": {"r²SCAN": 692.36, "HSE06": 692.38, "PBEsol": 692.18}, "in_r²SCAN": {"bader_charge_without_and_with_the_hole_e": [-0.76, -0.04], "correction_for_the_hole's_images_already_included_eV": 2.71}}, {"line": "F 1s", "atom": "F7", "which_is": "surface F bonded to 2 Hf, and to Zr of the species", "atoms_like_it_with_itself": 1, "bond_lengths_ang": {"Hf": [2.13, 2.18], "species Zr": [2.26]}, "height_over_the_clean_face's_outermost_heavy_atom_ang": -0.4, "binding_energy_eV": {"r²SCAN": 693.35, "HSE06": 693.41, "PBEsol": 693.14}, "in_r²SCAN": {"bader_charge_without_and_with_the_hole_e": [-0.77, -0.04], "correction_for_the_hole's_images_already_included_eV": 2.71}}, {"line": "O 1s", "atom": "O8", "which_is": "surface O bonded to 3 Hf", "atoms_like_it_with_itself": 2, "bond_lengths_ang": {"Hf": [2.04, 2.07, 2.15]}, "height_over_the_clean_face's_outermost_heavy_atom_ang": -3.3, "binding_energy_eV": {"r²SCAN": 537.49, "HSE06": 537.61, "PBEsol": 537.47}, "shifts": [{"from": "the substrate's own line", "eV": {"r²SCAN": -0.35, "HSE06": -0.34, "PBEsol": -0.36}, "initial-state_part_in_r²SCAN_eV": -0.37, "final-state_part_in_r²SCAN_eV": 0.02}], "in_r²SCAN": {"bader_charge_without_and_with_the_hole_e": [-1.29, -0.78], "correction_for_the_hole's_images_already_included_eV": 2.48}}, {"line": "Hf 4f7/2", "atom": "Hf9", "which_is": "surface Hf bonded to 3 O and 5 F, and to N of the species", "atoms_like_it_with_itself": 1, "bond_lengths_ang": {"O": [1.98, 2.14, 2.26], "F": [2.18, 2.2, 2.26, 2.29, 2.71], "species N": [2.37]}, "height_over_the_clean_face's_outermost_heavy_atom_ang": -1.6, "doubt": "Its energy was slow to settle, probably as electrons drifted into a level that the hole pulls down. So every functional's value may include some or all of that transfer, and a measured line may be split, or lie higher. ", "binding_energy_eV": {"r²SCAN": 24.95, "HSE06": 25.14, "PBEsol": 24.4}, "shifts": [{"from": "the substrate's own line", "eV": {"r²SCAN": 1.15, "HSE06": 1.24, "PBEsol": 1.1}, "initial-state_part_in_r²SCAN_eV": 1.2, "final-state_part_in_r²SCAN_eV": -0.05}], "in_r²SCAN": {"bader_charge_without_and_with_the_hole_e": [2.7, 2.79], "correction_for_the_hole's_images_already_included_eV": 2.62}}], "agreement_of_the_functionals": {"shifts_whose_sign_they_agree_on": 7, "shifts_whose_sign_they_disagree_on": 0, "their_mean_span": "0.13 eV, or 9% of the shifts' mean size"}, "clean_face's_top_atoms'_binding_energies_in_r²SCAN_eV": ["F bonded to Hf, 0.0 Å deep: 690.96", "Hf bonded to 5 F and 3 O, 1.8 Å deep: 24.59", "O bonded to 3 Hf, 1.9 Å deep: 538.40", "F bonded to 2 Hf, 0.9 Å deep: 692.22", "F bonded to 3 Hf, 1.4 Å deep: 693.89", "Hf bonded to 5 F and 4 O, 2.1 Å deep: 25.17", "Hf bonded to 3 O and 4 F, 2.2 Å deep: 24.73", "Hf bonded to 3 F and 4 O, 2.7 Å deep: 24.60"], "structure": {"about": "In Å, with z along the outward normal. The atoms with lines are numbered, and the rest of the species and the slab's nearest atoms follow.", "cell_ang": [[11.87, 0.0, 0.0], [-4.945, 11.033, 0.0], [0.0, 0.0, 27.0]], "atoms": ["Zr1 0.00 0.00 0.00", "N2 -2.16 -0.33 -0.70", "C3 -0.05 -0.59 3.07", "N4 1.02 -1.68 0.35", "Hf5 1.11 2.11 -2.48", "F6 1.73 0.28 -1.79", "F7 -0.67 1.11 -1.86", "O8 2.79 4.29 -4.71", "Hf9 -2.10 -0.02 -3.05", "C -2.95 0.73 -0.04", "C -2.65 -1.62 -0.19", "H -4.00 0.70 -0.34", "H -2.91 0.62 1.04", "H -2.56 1.73 -0.30", "H -3.71 -1.75 -0.42", "H -2.53 -1.68 0.90", "H -2.10 -2.45 -0.64", "C 0.39 3.27 0.35", "N 1.08 2.13 -0.29", "C 2.49 2.17 0.20", "H 0.78 4.22 -0.02", "H -0.68 3.24 0.15", "H 0.55 3.23 1.43", "H 3.11 1.44 -0.30", "H 2.51 1.97 1.28", "H 2.92 3.16 0.04", "C -1.11 1.45 2.59", "N -0.42 0.32 1.99", "H -1.47 2.16 1.84", "H -0.46 1.99 3.28", "H -1.98 1.12 3.17", "H 0.44 -1.48 2.69", "H 0.63 -0.10 3.79", "H -0.94 -0.90 3.64", "C 0.71 -3.09 0.42", "C 2.37 -1.37 0.79", "H -0.23 -3.32 -0.09", "H 1.49 -3.68 -0.07", "H 0.63 -3.42 1.46", "H 2.52 -0.29 0.84", "H 2.55 -1.77 1.80", "H 3.12 -1.78 0.11", "O -2.94 -1.80 -3.25", "F 1.81 3.99 -2.44", "Hf 4.16 3.70 -3.31", "Hf 1.49 5.81 -4.17", "F -4.28 0.19 -2.38", "O -0.98 -0.67 -4.75", "F -0.44 1.93 -3.95", "O 3.15 1.98 -3.10", "Hf 2.22 3.84 -6.73", "F -1.46 -3.95 -2.07", "F -0.38 -1.25 -2.41", "F -0.58 3.53 -2.13", "O -3.68 0.34 -4.62", "F -2.83 2.11 -2.92", "F 3.60 -3.42 -1.38", "F 4.32 4.16 -1.46", "F 1.65 8.79 -2.03", "F 2.61 -1.66 -2.96", "F 1.11 -3.46 -2.46", "O 1.71 5.92 -6.29", "O 1.63 0.27 -4.30", "F 3.17 5.96 -2.81", "Hf 3.61 0.06 -3.52", "F 4.52 -0.14 -1.83"]}, "run_times": ["the ground state of a slab in VASP, in PBEsol and then r²SCAN and then HSE06, with its answer to a field (169 atoms): 4,147 s on 16 vCPUs (Intel Xeon).", "a core hole of a slab in VASP, in PBEsol and then r²SCAN and then HSE06, 9 runs (169 atoms): 2,753 to 4,117 s each on 16 vCPUs (AMD EPYC, Intel Xeon)."]}